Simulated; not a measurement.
{"formula": "Zr3NiIr2Zn3", "space_group": "P-62m", "property": "electric field gradients and quadrupole couplings", "method": {"name": "r²SCAN", "program": "our DFT code", "known_error": "These runs use's own PAW data, which differ from the ground state's."}, "notes": ["The gradients are for atoms at rest. Vzz is the tensor's principal value of largest size. A coupling is the size of eQVzz/h, for the isotope's tabulated quadrupole moment Q (Stone, IAEA, INDC(NDS)-0833, 2021).", "Spin–orbit coupling is left out, which can move the gradients at and beside Ir. In our tests it moved some heavy elements' by next to nothing, and Bi's in Bi₂Se₃ by over half."], "caution": "Some of these results are doubtful; see the notes after them.", "values": {"sites": {"Zr": {"Vzz_1e21_V_per_m2": 5.21, "asymmetry": 0.19, "isotope": "91Zr", "quadrupole_coupling_size_MHz": 22.2, "highest_NQR_line_MHz": 6.6}, "Ni": {"Vzz_1e21_V_per_m2": 1.34, "asymmetry": 0.0, "isotope": "61Ni", "quadrupole_coupling_size_MHz": 5.25, "highest_NQR_line_MHz": 2.63}, "Ir": {"Vzz_1e21_V_per_m2": 29.1, "asymmetry": 0.0, "Vzz_axis": "along c", "isotope": "191Ir", "quadrupole_coupling_size_MHz": 573, "highest_NQR_line_MHz": 287}, "Zn": {"Vzz_1e21_V_per_m2": 0.93, "asymmetry": 0.08, "isotope": "67Zn", "quadrupole_coupling_size_MHz": 2.76, "highest_NQR_line_MHz": 0.826}}}, "structure": {"cell": {"a": 7.059, "c": 3.442}, "sites": [["Zr", "3f", 0.4027, 0, 0], ["Ni", "1a", 0, 0, 0], ["Ir", "2d", "1/3", "2/3", 0.5], ["Zn", "3g", 0.7522, 0, 0.5]], "relaxed_in": "r²SCAN", "starting_structure": "a calculated one from the Open Quantum Materials Database"}, "ground_state": {"method": "r²SCAN", "program": "our DFT code", "energy_above_hull_meV_per_atom": 39, "magnetic_order": "none"}, "notes_on_the_results": {"notes": ["By Löwdin's projections in our DFT code, Ir's d orbitals hold 8.15 electrons, and dxy + dx²−y² − (dxz + dyz)/2 − dz² is +0.05, with z along the axis of Vzz. These counts move charge from anions to cations, so they compare only between sites with like neighbours, and to about 0.03 electron. A positive imbalance makes Vzz more positive, but uneven p orbitals, which aren't counted, often outweigh it.", "The gradient at Ir is less sure than the known error says.", "The gradient at Ni is less sure than the known error says. In our repeats of gradients over 0.3 × 10²¹ V/m² that passed our other checks, our DFT code's and VASP's sizes differed by over a quarter at 17 of 48 sites of Ni, against 4% of the sites of most other elements.", "At Zr, Ni and Zn, a coarser mesh of k-points may change the gradient by up to a quarter, or by 0.04 × 10²¹ V/m² where it is small."]}, "run_times": {"this_property": ["Our DFT code, r²SCAN single point with electric field gradients (9 atoms, 3,456 k-points): 2.5 min on 4 vCPUs (Intel Xeon).", "Our DFT code, r²SCAN single point with electric field gradients on a coarser k-mesh as a check (9 atoms, 1,539 k-points): 28 s on 4 vCPUs (Intel Xeon).", "Our DFT code, r²SCAN single point (9 atoms, 735 k-points): 34 s on 4 vCPUs (AMD EPYC).", "Together these used 14 vCPU-minutes."]}}